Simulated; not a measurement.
{"formula": "BaY2Si2O7F2", "space_group": "P-1", "property": "point defect", "of": {"defect": "N on O's site", "site": ["O", "2i", 0.3171, 0.0689, 0.3476]}, "method": {"name": "r²SCAN supercell at one k-point, searched from several starting structures in PBEsol, relaxed in VASP, given its energies by single points in our DFT code, corrected for its size, and set against HSE06's band edges", "program": "VASP 6.6.1 for the supercells' structures, with our DFT code for their energies, our DFT code for the band edges and the permittivity, and pydefect 0.10.1 for the correction", "known_error": "Twenty-four acceptors' levels were 0.26 eV from measured ones on average, and mostly too deep; formation energies were 0.5 eV off for Schottky and Frenkel pairs, nearly all in halides, and a like calculation of neutral oxygen vacancies was 0.8 eV off. All those tests but the oxygen vacancies' had VASP's energies for the supercells, and not our DFT code's. The cells weren't relaxed again in our DFT code, which would usually change the energies only slightly. A capture's relaxation and emission peak are more sensitive to that."}, "notes": ["Charges from +1 to −1 were calculated, in a supercell of 84 atoms whose images lie 10.0 Å apart. There, at one mean-value k-point, away from Γ, VASP relaxed eleven defect structures with PBEsol, and then, with r²SCAN, the best at each charge that the defect held. A relaxation stops, often at its first step in the second functional, once it is predicted to gain under 4 meV more in the first or 8 meV in the second, and that gain is counted. One that runs out of steps may have up to 50 meV left. The size correction (after Kumagai and Oba) uses a static permittivity of 9.1 to 10.8 by axis. Of three sites it is on the one that is lowest at a charge of −1, by 0.76 and 1.10 eV in PBEsol. Its other charges were started only there, and on another site its levels may differ. Of the seven sites that O has, only three were calculated.", "The remaining notes are on the crystal's structure and ground state.", "The gap in r²SCAN is typically 20 to 30% too narrow, by our tests."], "caution": "Some of these results are doubtful; see the notes after them.", "structure": {"cell": {"a": 5.168, "b": 6.842, "c": 11.744, "alpha": 92.96, "beta": 102.14, "gamma": 111.48}, "sites": [["Ba", "2i", 0.094, 0.3803, 0.2497], ["Y", "2i", 0.1729, 0.2017, 0.624], ["Y", "2i", 0.3166, 0.1948, 0.9559], ["Si", "2i", 0.2722, 0.9321, 0.218], ["Si", "2i", 0.372, 0.7516, 0.5656], ["O", "2i", 0.0215, 0.2737, 0.7909], ["O", "2i", 0.1272, 0.8534, 0.5558], ["O", "2i", 0.1722, 0.0587, 0.1168], ["O", "2i", 0.2942, 0.554, 0.6399], ["O", "2i", 0.3171, 0.0689, 0.3476], ["O", "2i", 0.4253, 0.7027, 0.4395], ["O", "2i", 0.448, 0.1183, 0.7846], ["F", "2i", 0.2862, 0.8261, 0.9457], ["F", "2i", 0.346, 0.4817, 0.0705]], "relaxed_in": "r²SCAN", "starting_structure": "a measured one from the Crystallography Open Database"}, "values": {"host_band_gap_eV": 6.93, "stable_charges": [1, 0, -1], "transition_levels": [{"charges": "+1/0", "above_valence_band_eV": null, "below_conduction_band_eV": null}, {"charges": "0/-1", "above_valence_band_eV": 2.25, "below_conduction_band_eV": 4.68}], "formation_energy_with_fermi_level_at_valence_band_top_eV": {"+1": null, "0": 2.14, "-1": 4.39}, "formation_energy_with_fermi_level_in_mid_gap_eV": 0.92, "growth_for_these_energies": {"favours_the_defect": "most", "chemical_potentials_from_elements_at_0_K_eV": {"N": -1.03, "O": -3.94}, "in_equilibrium_with": ["N₂ gas at 1000 K and 1 bar", "solid Y₂SiO₅ from the Materials Project", "solid BaF₂ from the Materials Project", "solid Si₃N₄ from the Materials Project"]}, "unpaired_electrons": {"+1": null, "0": 1, "-1": 0}, "capture_of_a_carrier": {"charge_before": 0, "captures": "electron", "zero_phonon_line_eV": 4.68, "relaxation_energy_eV": null, "mean_phonon_energy_meV": null, "huang_rhys_factor": null, "classical_barrier_to_nonradiative_capture_eV": null, "emission_peak_if_radiative_eV": null, "emission_width_at_300_K_eV": null}}, "ground_state": {"method": "r²SCAN", "program": "our DFT code", "energy_above_hull_meV_per_atom": 0, "magnetic_order": "none"}, "notes_on_the_results": {"notes": ["Aligned by the mean electrostatic potential, HSE06's valence-band top lies 0.81 eV below r²SCAN's, and its conduction-band bottom 0.28 eV above r²SCAN's, whose gap is 5.84 eV with the supercell's settings. Unless it is said below, a deep level stays put while those edges move, so its depth changes by that edge's shift.", "The formation energies and levels are from single points in our DFT code with r²SCAN, at the same k-point, on the structures that VASP relaxed: the perfect cell's and the defect's at charges of +1, 0 and −1. The elements' energies are our DFT code's too, as the chemical potentials are. The structures, the spins, the orbitals that decide which states count and the relaxation that follows a capture are VASP's. So are r²SCAN's own gap and band edges above, and the energy by which the perfect crystal traps a carrier, which therefore compares only roughly with the energies here.", "At a charge of −1, it has 2 Si at 1.68 Å and 1 Y at 2.43 Å, where O had 2 Si at 1.68 Å. At a charge of 0, with one unpaired electron and 69% of the atoms' spin on one N, it has 2 Si at 1.75 Å and 1 Y at 2.58 Å, where O had 2 Si at 1.68 Å and 1 Y at 2.63 Å. At a charge of +1, it has 1 O at 1.54 Å and 2 Si at 1.81 Å, where O had 2 Si at 1.68 Å, and lies 0.6 Å off the site, and one O atom has moved 0.8 Å towards the defect's site.", "At a charge of 0 the defect can capture an electron from the conduction-band bottom, which frees 4.68 eV. The energy that the atoms then give to phonons is too sensitive to the small forces that were left on the initial structure, so it isn't given, and nor is what follows from it. Any error in HSE06's gap passes into these energies. The electron is taken from its band's edge, though by this method it first traps itself in this crystal, by 0.59 eV, which would lower the zero-phonon line by as much.", "F₂, N₂ and O₂ are taken as no richer than at 1000 K and 1 bar, and all else is at 0 K. With the Fermi level less than 2.54 eV below the conduction-band bottom its energy is below zero, so it would form until it had pushed the Fermi level back.", "Only the nearest neighbours are listed, so longer bonds may be left out. HSE06 often makes so wide a gap too narrow, by a few tenths of an eV or, in the widest, by over 2 eV, so levels may lie further from one edge or both than is given, and one just inside the true gap may be missed. The edges' error also passes into the formation energies of charged states, and of those with a shallow or localised carrier.", "With two or more holes, this defect may have a lower structure than the search found, since the atoms around it can then bond or move in more ways than were tried. So the values that this is likeliest to change aren't given, and the others are for the structures that were found."]}, "run_times": {"this_property": ["Our DFT code, r²SCAN single point (28 atoms, 30 k-points): 21 s on 4 vCPUs (Intel Xeon Platinum 8488C).", "Our DFT code, HSE06 single point with band energies (28 atoms, 18 k-points, bands at 1 k-point): 2.9 min on 16 vCPUs (AMD EPYC).", "Our DFT code, r²SCAN single point with band energies (28 atoms, 72 k-points, bands at 4 k-points): 14 s on 16 vCPUs (AMD EPYC).", "Our DFT code, r²SCAN DFPT Γ-point phonons, permittivity and Born charges with their ground state (28 atoms, 30 k-points, further k-points of its own for the field's response): 90 s on 16 vCPUs (AMD EPYC).", "pydefect, finite-size charge corrections, 12 runs: 2 to 4 s each on 4 vCPUs, summing to 28 s.", "Our DFT code, r²SCAN single point, 4 runs (84 atoms, 1 k-point): from 14 s to 53 s (spin-polarised) on 4 vCPUs (Intel Xeon), summing to 2.1 min.", "Its runs, timed or not, include those on the perfect crystal, and any on an element, but not those behind its hull of competing phases."]}}